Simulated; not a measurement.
{"formula": "Y4GeTe4", "space_group": "C2/m", "property": "relaxed structure and formation energy", "method": {"name": "r²SCAN+rVV10", "program": "dft", "known_error": "On compounds with a large volume per atom in our tests, it missed measured formation enthalpies by 0.06 eV per atom and volumes by 1.7% on average. Its competing phases and elements may have used any of our builds. Put on one zero, their energies agreed within 0.13 meV per atom in nine of ten, but about one magnetic run in fifty ended in another state."}, "notes": ["A learned potential took the relaxation's first steps, and DFT finished it. No distortion of lower symmetry was looked for, except any that an order of spins or orbitals brings, so the crystal may be unstable against one.", "The values with spin–orbit coupling rest on a further run, with no atom moved. All the others leave it out.", "The hull is built from a list of measured and predicted phases of these elements, in the same method. Most of those were relaxed by a learned potential and then loosely by DFT, which in a few left the potential's cell as it was.", "In our tests the cohesive energies of 22 transition metals missed by 0.4 eV per atom on average, and a compound carries its elements' errors in proportion.", "A label such as Y1 counts that element's sites, in the structure's order.", "The formation energy is relative to hcp Y (ferromagnetic in r²SCAN+rVV10, unlike the real metal; the moments lower that metal by about 40 meV per Y atom), diamond Ge and trigonal Te.", "Our list of phases has no other structure of this formula, so none was compared."], "caution": "Some of these results are doubtful; see the notes after them.", "values": {"formation_energy_eV_per_atom": -1.579, "energy_above_hull_meV_per_atom": 0, "cohesive_energy_eV_per_atom": 5.07, "band_gap_eV": 0.0, "states_at_fermi_level_per_eV_per_atom": 0.014, "unenhanced_sommerfeld_coefficient_mJ_per_K2_per_mol_of_atoms": 0.03, "density_g_per_cm3": 5.56, "volume_Å3_per_atom": 31.13, "magnetic_order": "none", "formation_energy_with_spin_orbit_eV_per_atom": -1.572, "band_gap_with_spin_orbit_eV": 0.0, "states_at_fermi_level_with_spin_orbit_per_eV_per_atom": 0.03, "dimensions_of_bonding": 3, "is_polar": false, "nearest_neighbours_Å": {"Y–Ge": 2.92, "Y–Te": 3.04}, "neighbours": {"Y1": "1 Ge at 2.92 Å and 5 Te (2 at 3.04, 1 at 3.08 and 2 at 3.11 Å)", "Y2": "2 Ge at 2.92 Å and 4 Te (1 at 3.04, 1 at 3.10 and 2 at 3.14 Å)", "Ge": "6 Y at 2.92 Å [octahedron, angles 85 to 95°]", "Te1": "5 Y (1 at 3.10, 2 at 3.11 and 2 at 3.14 Å)", "Te2": "4 Y (3 at 3.04 and 1 at 3.08 Å)"}, "shortest_distances_of_other_pairs_Å": {"Y–Y": 3.96}, "lowest_mixture_of_other_formulas": [{"formula": "Y2Te3", "space_group": "Fddd", "share_of_atoms": 0.556, "formation_energy_eV_per_atom": -1.685, "structure_is_from": "the Materials Project"}, {"formula": "Y2GeTe", "space_group": "R-3m", "share_of_atoms": 0.444, "formation_energy_eV_per_atom": -1.43, "structure_is_from": "Alexandria"}], "energy_above_that_mixture_meV_per_atom": -7}, "structure": {"cell": {"a": 14.326, "b": 4.29, "c": 10.53, "beta": 120.02}, "sites": [["Y", "4i", 0.1922, 0, 0.2917], ["Y", "4i", 0.4102, 0, 0.0944], ["Ge", "2a", 0, 0, 0], ["Te", "4i", 0.1945, 0, 0.7979], ["Te", "4i", 0.3987, 0, 0.5952]], "relaxed_in": "r²SCAN+rVV10", "before_relaxation": {"source": "a guess, made by putting other elements into another crystal's structure, and relaxing or resizing it with learned potentials", "space_group": "C2/m", "cell": {"a": 14.424, "b": 4.311, "c": 10.604, "beta": 120.23}, "sites": [["Y", "4i", 0.1924, 0, 0.2882], ["Y", "4i", 0.4121, 0, 0.0942], ["Ge", "2a", 0, 0, 0], ["Te", "4i", 0.1948, 0, 0.7994], ["Te", "4i", 0.3964, 0, 0.5961]]}}, "notes_on_the_results": {"notes": ["The states at the Fermi level are averaged over about 0.1 eV. The mesh of k-points doesn't resolve so few, so they and the Sommerfeld coefficient are only rough.", "Through its 5 Te, Y1 shares edges with 5 Y, and corners with 7 Y (Y–Te–Y 84 to 177°). Through its 4 Te, Y2 shares edges with 3 Y, and corners with 9 Y (Y–Te–Y 84 to 177°). That count leaves out Ge.", "The relaxed crystal is itself among the listed phases, one built by analogy with a form of Sc₄GeTe₄.", "No lower state came from starting with parallel spins.", "Any gap is under 0.05 eV, as the valence and conduction bands touch or nearly do. They are at most 0.01 eV apart.", "With spin–orbit coupling it has no gap, as the valence and conduction bands overlap by at least 0.15 eV. Without it there is none, as they touch.", "Its bands, in r²SCAN+rVV10, touch or overlap only slightly, and that functional can close a real gap."]}, "run_times": {"relaxation_and_ground_state": ["The learned potential PET-MAD, first guess at the structure, which DFT may not use (9 atoms): 14 s on 4 vCPUs (AMD EPYC).", "r²SCAN+rVV10 single point, 2 runs (9 atoms): 12 s (120 k-points, light settings) and 13 s (36 k-points, spin-polarised) on 4 vCPUs (AMD EPYC).", "r²SCAN+rVV10 single point, 4 runs (9 atoms): from 8 s (160 k-points) to 13 s (300 k-points) on 16 vCPUs (AMD EPYC), summing to 40 s.", "r²SCAN+rVV10 relaxation (9 atoms, 81 k-points, 6 steps): 17 s on 16 vCPUs (AMD EPYC).", "r²SCAN+rVV10 single point with band energies, 2 runs (9 atoms, 180 k-points): 9 s (bands at 27 k-points) and 14 s (bands at 233 k-points) on 16 vCPUs (AMD EPYC).", "r²SCAN+rVV10 single point with density of states (9 atoms, 81 k-points, 648-point k-mesh for the density of states): 15 s on 16 vCPUs (AMD EPYC).", "r²SCAN+rVV10+SOC single point with density of states (9 atoms, 81 k-points, 648-point k-mesh for the density of states): 38 s on 16 vCPUs (AMD EPYC).", "r²SCAN+rVV10+SOC single point with band energies (9 atoms, 81 k-points, bands at 11 k-points): 13 s on 16 vCPUs (AMD EPYC).", "Together these used 42 vCPU-minutes."]}}